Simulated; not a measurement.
{"formula": "BaLa2S4", "space_group": "Pnma", "property": "lattice thermal conductivity", "of": {"temperature_K": 600}, "method": {"name": "the phonons' Boltzmann equation with three-phonon, four-phonon and isotope scattering, and wave-like tunnelling between branches, on forces from r²SCAN+rVV10", "program": "The DFT code, phono3py 4.13 and FourPhonon 1.3, with our own scripts for the force constants", "known_error": "In our test of r²SCAN near 300 K on 7 crystals with such strongly damped phonons, it was typically a factor of 1.4 from the measured value, and mostly too low."}, "notes": ["The crystal is taken as perfectly ordered, and any mixing of its elements on one kind of site, as in a solid solution, would usually lower the conductivity, and greatly if their masses differ widely.", "The conductivity is a mean over directions, for the perfect lattice as it is at 0 K, whether or not that survives to this temperature.", "The force constants were fitted to the forces in 50 randomly displaced supercells, with Born charges found by perturbation theory with r²SCAN.", "The strongest bonds set the cubic forces' share, which says little of a loosely held atom.", "The carriers' medians are weighted by the heat that each mode carries, and that of the free path needn't be the product of the other two. These medians follow whichever modes still carry the heat, so more scattering can raise them.", "Branches are counted from the lowest at each wavevector.", "The phonons' mesh has 195 wavevectors, and a listed mode's share of the heat is that of all its equivalent wavevectors together. The modes nearest Γ also stand for the longer waves that the mesh misses, so their shares, and those of the lowest frequencies, depend on the mesh.", "Tunnelling between branches is in the conductivity, and is left out of the shares of the heat and of the medians.", "An element's sites are numbered in the order in which the structure lists them.", "Wavevectors q are in the reciprocal axes of the conventional cell.", "The remaining notes are on the crystal's structure and ground state.", "The gap in r²SCAN+rVV10 is typically 20 to 30% too narrow, by our tests."], "caution": "Some of these results are doubtful; see the notes after them.", "values": {"conductivity_W_per_m_K": 1.1, "conductivity_by_axis_W_per_m_K": {"a": 0.85, "b": 1.5, "c": 0.9}, "isotopically_pure_conductivity_W_per_m_K": 1.1, "conductivity_in_100_nm_grains_W_per_m_K": 0.92, "conductivity_by_axis_within_one_100_nm_grain_W_per_m_K": {"a": 0.76, "b": 1.2, "c": 0.78}, "frequency_below_which_heat_is_carried_in_100_nm_grains_cm-1": {"50%": 47, "90%": 111}, "percent_of_heat_by_the_lowest_three_branches_in_100_nm_grains": 44, "lattice_thermal_diffusivity_mm2_per_s": 0.73, "isochoric_heat_capacity_MJ_per_m3_K": 1.47, "heat_carriers": {"median_free_path_nm": 11, "median_speed_km_per_s": 2.2, "median_lifetime_ps": 5.1, "percent_of_heat_capacity_that_carries_half_the_heat": 0.93}, "frequency_below_which_heat_is_carried_cm-1": {"50%": 41, "90%": 103}, "percent_of_heat_by_frequency_cm-1": {"0 to 20": 8, "20 to 40": 40, "40 to 60": 20, "60 to 80": 10, "80 to 100": 11, "100 to 120": 4, "120 to 140": 2, "over 140": 4}, "percent_of_heat_by_branch": {"1": 19, "2": 17, "3": 16, "4": 6, "5": 6, "6": 3, "7 to 84": 33}, "modes_that_carry_the_most_heat": [{"branch": 3, "at": "q = (0, 1/13, 0)", "equivalent_wavevectors": 2, "frequency_cm-1": 28, "speed_km_per_s": 4.7, "lifetime_ps": 30, "percent_of_heat": 7.6}, {"branch": 1, "at": "q = (0, 1/13, 1/3)", "equivalent_wavevectors": 4, "frequency_cm-1": 21, "speed_km_per_s": 2.2, "lifetime_ps": 27, "percent_of_heat": 3.0}, {"branch": 5, "at": "q = (0, 1/13, 1/3)", "equivalent_wavevectors": 4, "frequency_cm-1": 45, "speed_km_per_s": 4.4, "lifetime_ps": 6.6, "percent_of_heat": 3.0}, {"branch": 1, "at": "q = (1/5, 1/13, 1/3)", "equivalent_wavevectors": 8, "frequency_cm-1": 25, "speed_km_per_s": 2.2, "lifetime_ps": 14, "percent_of_heat": 2.8}, {"branch": 3, "at": "q = (1/5, 1/13, 0)", "equivalent_wavevectors": 4, "frequency_cm-1": 37, "speed_km_per_s": 4.2, "lifetime_ps": 7.2, "percent_of_heat": 2.5}, {"branch": 2, "at": "q = (1/5, 0, 0)", "equivalent_wavevectors": 2, "frequency_cm-1": 15, "speed_km_per_s": 2.6, "lifetime_ps": 27, "percent_of_heat": 1.9}, {"branch": 1, "at": "q = (0, 1/13, 0)", "equivalent_wavevectors": 2, "frequency_cm-1": 16, "speed_km_per_s": 2.6, "lifetime_ps": 23, "percent_of_heat": 1.8}, {"branch": 2, "at": "q = (0, 0, 1/3)", "equivalent_wavevectors": 2, "frequency_cm-1": 21, "speed_km_per_s": 2.7, "lifetime_ps": 15, "percent_of_heat": 1.7}], "heat_capacity_weighted_anharmonic_linewidth_percent_of_frequency": 4.7, "cubic_forces_at_classical_thermal_displacements_percent_of_harmonic": 25, "four_phonon_percent_of_heat_carrying_phonons_scattering": 12, "tunnelling_percent_of_conductivity": 23}, "structure": {"cell": {"a": 11.976, "b": 4.318, "c": 14.998}, "sites": [["Ba", "4c", 0.236, 0.25, 0.1559], ["La", "4c", 0.3951, 0.25, 0.3995], ["La", "4c", 0.4379, 0.25, 0.8888], ["S", "4c", -0.0037, 0.25, 0.2815], ["S", "4c", 0.1503, 0.25, 0.5085], ["S", "4c", 0.2253, 0.25, 0.8116], ["S", "4c", 0.4406, 0.25, 0.5855]], "relaxed_in": "r²SCAN+rVV10", "starting_structure": "a calculated one from the Alexandria database"}, "ground_state": {"method": "r²SCAN+rVV10", "program": "dft", "energy_above_hull_meV_per_atom": 0, "magnetic_order": "none"}, "notes_on_the_results": {"notes": ["The conductivity would be 11% higher without four-phonon scattering, and 1% lower in the relaxation-time approximation.", "Our own correction for the longest sound waves, which phono3py's mesh samples poorly, gives 11% of the conductivity.", "The grains' walls are taken to scatter every phonon. The conductivity in grains includes 0.25 W/(m K) of tunnelling, which was calculated again with the walls' scattering added to the modes' widths. The values by axis within one grain include tunnelling.", "Tunnelling isn't calculated again for the mean values without four-phonon scattering and with one isotope of each element, but is held at 0.25 W/(m K).", "By the fitted force constants, the lowest optical mode at Γ is 44 cm⁻¹, moving the atoms mostly along a, with 52% of its kinetic energy on La (32% on La1 and 20% on La2), 30% on Ba and 17% on S; and the lowest mode of the waves that double the cell, at q = (0, 0, 1/2), is 25 cm⁻¹, moving the atoms mostly along a, with 51% of its kinetic energy on La (27% on La1 and 25% on La2), 27% on Ba and 22% on S. Under 40 cm⁻¹ the fit can be off by tens of cm⁻¹, and can hide a weak instability. A mode can be low because its atoms are heavy, so these shares needn't show which atom is held most loosely.", "At 600 K its phonons are strongly damped. Heat then also shifts their frequencies, which is left out, and can change the value by a third or more.", "A separate calculation of its harmonic spectrum, by frozen waves, found no imaginary mode at its own wavevectors."]}, "run_times": {"this_property": ["Drawing of randomly displaced supercells: 1 s on 4 vCPUs (AMD EPYC).", "r²SCAN+rVV10 single point, 54 runs: from 20 s (112 atoms, 2 k-points) to 1.9 min (140 atoms, 2×2×2 k-mesh) on 16 vCPUs (AMD EPYC), summing to 34 min.", "r²SCAN DFPT permittivity and Born charges with their ground state (28 atoms, 20 k-points, further k-points of its own for the field's response): 55 s on 16 vCPUs (AMD EPYC).", "phono3py and FourPhonon, phonon Boltzmann transport with three-phonon scattering and randomly sampled four-phonon processes, after a fit of force constants to given forces (28 atoms, 195 three-phonon q-points): 5.5 min on 16 vCPUs (AMD EPYC).", "Together these used 11 vCPU-hours."]}}